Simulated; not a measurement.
{"formula": "NbS", "space_group": "P6_3/mmc", "property": "band gap", "method": {"name": "HSE06, without phonons or spin–orbit coupling", "program": "dft", "known_error": "In our tests HSE06 closed several narrow gaps, of up to 0.3 eV, and an optical one of 0.75 eV. A zero can also be false where the real crystal has a lower symmetry."}, "notes": ["The calculation keeps the crystal's symmetry, so it could miss a gap that needs orbitals or charges to order, or atoms to pair."], "values": {"band_gap_eV": 0.0}, "structure": {"cell": {"a": 3.299, "c": 6.624}, "sites": [["Nb", "2a", 0, 0, 0], ["S", "2c", "1/3", "2/3", 0.25]], "relaxed_in": "r²SCAN", "starting_structure": "a measured one from the Crystallography Open Database"}, "ground_state": {"method": "r²SCAN", "program": "dft", "energy_above_hull_meV_per_atom": 77, "band_gap_eV": 0.0, "magnetic_order": "none"}, "run_times": {"this_property": ["HSE06 single point with band energies (4 atoms, 256 k-points, bands at 7 k-points): 34 s on 16 vCPUs (AMD EPYC).", "HSE06 single point (4 atoms, 256 k-points): 8 s on 16 vCPUs (AMD EPYC).", "Together these used 11 vCPU-minutes."]}}